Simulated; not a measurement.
{"formula": "In(NH3)3Cl3", "space_group": "P-1", "property": "refractive index and optical absorption", "method": {"name": "r²SCAN+rVV10 by independent particles, moved to HSE06's gap, without excitons, local fields, phonons or spin–orbit coupling", "program": "dft", "known_error": "In our tests on three crystals of molecules or rare-gas atoms the refractive index was 6 to 9% too high, partly because their relaxed cells are denser than the measured ones."}, "notes": ["The onsets rest on HSE06's gap, which is too narrow in such crystals, and leave out excitons, which lower a real edge and so take back much of that error, or reverse it. In our two tests, that gap lay 0.3 and 0.4 eV above the measured edge of absorption.", "The remaining notes are on the crystal's structure and ground state.", "In a crystal of molecules, the gap in r²SCAN+rVV10 was typically 35 to 45% narrower than by G₀W₀ in our tests."], "structure": {"cell": {"a": 5.766, "b": 6.765, "c": 9.569, "alpha": 86.48, "beta": 86.17, "gamma": 86}, "sites": [["In", "1a", 0, 0, 0], ["In", "1h", 0.5, 0.5, 0.5], ["N", "2i", 0.1872, 0.9929, 0.7837], ["N", "2i", 0.1898, 0.7101, 0.0686], ["N", "2i", 0.2553, 0.3029, 0.4177], ["H", "2i", 0.0855, 0.066, 0.7113], ["H", "2i", 0.0827, 0.6288, 0.1351], ["H", "2i", 0.0879, 0.3237, 0.4585], ["H", "2i", 0.2517, 0.3161, 0.3107], ["H", "2i", 0.219, 0.8499, 0.7553], ["H", "2i", 0.3361, 0.7284, 0.1189], ["H", "2i", 0.3053, 0.1575, 0.4413], ["H", "2i", 0.2405, 0.6252, -0.0139], ["H", "2i", 0.3424, 0.0567, 0.7789], ["Cl", "2i", 0.2622, 0.8077, 0.4122], ["Cl", "2i", 0.2601, 0.4974, 0.7327], ["Cl", "2i", 0.305, 0.2015, 0.0866]], "relaxed_in": "r²SCAN+rVV10", "starting_structure": "a measured one from the Crystallography Open Database"}, "values": {"refractive_index_at_long_wavelengths": 1.68, "electronic_permittivity": 2.82, "refractive_index_at_589_nm": 1.7, "refractive_index_at_589_nm_by_polarisation": {"at 31° from a": 1.69, "at 16° from b": 1.7, "at 39° from c": 1.7}, "birefringence_at_long_wavelengths": 0.013, "birefringence_at_589_nm": 0.014, "abbe_number": 47, "onset_of_direct_absorption_at_1_per_μm_eV": 5.65, "onset_above_band_gap_eV": 0.16, "onset_of_direct_absorption_at_10_per_μm_eV": 6.3, "direct_absorption_at_589_nm_per_μm": 0, "efficiency_of_an_ideal_solar_cell_0.5_μm_thick_by_direct_absorption_percent": 0.0}, "ground_state": {"method": "r²SCAN+rVV10", "program": "dft", "energy_above_hull_meV_per_atom": 0, "magnetic_order": "none"}, "notes_on_the_results": {"notes": ["Every transition is moved up by 0.87 eV, which makes the least direct gap 5.51 eV, as in HSE06. That is also its band gap, to within 0.02 eV.", "The transition across r²SCAN+rVV10's least direct gap, at Γ, is weak: its Kane energy 2|p|²/m is 0.97 eV, as a mean over polarisations. That is summed over the 2 transitions within about 0.03 eV of the lowest. The first transition at that point whose mean Kane energy is 1 eV or more lies 0.17 eV higher.", "Some polarisation reaches 1 per μm at 5.55 eV, and at 5.88 eV all of them do, a spread of 0.33 eV. The first polarisation lies at 32° from b and the last at 23° from a, 85° apart.", "Up to 13 eV, the mean ε₂, smoothed by 0.1 eV, has peaks of 0.76 at 7.0 eV, 5.4 at 9.6 eV and 3.1 at 12.3 eV."]}, "run_times": {"this_property": ["HSE06 single point with band energies (32 atoms, 18 k-points, bands at 7 k-points): 23 s on 16 vCPUs (AMD EPYC).", "r²SCAN+rVV10 single point with independent-particle optics (32 atoms, 48 k-points, 12-point k-mesh for the optics, 143 bands, k·p interpolation between the k-points): 30 s on 16 vCPUs (AMD EPYC).", "r²SCAN+rVV10 single point with independent-particle optics (32 atoms, 48 k-points, 1 k-point for the optics, 56 empty bands): 17 s on 16 vCPUs (AMD EPYC).", "Together these used 19 vCPU-minutes."]}}